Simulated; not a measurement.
{"property": "formation energy and charge levels of a defect in a 2D semiconductor or insulator", "host": "monolayer MoS₂ (2H)", "formula": "MoS2", "defect": "Ti on a site of Mo beside O on a site of S", "symbol": "Ti_Mo–O_S", "series": ["Atoms on a site of Mo, beside O on a site of S, in monolayer MoS₂, with what is put in changing", "Monolayers with Ti on the site of a cation beside O on the site of an anion, with the host changing"], "method": "Plane-wave PAW DFT in our DFT code, on a free-standing monolayer that repeats only in its plane, with no symmetry and no vibrations. r²SCAN+rVV10 made 64 rough relaxations in a cell of 48 sites at one k-point, from different sites, remade bonds, random moves and net spins, and from the lowest neutral shapes among 120 relaxations in the learned potential PET-MAD and in another. r²SCAN+rVV10 relaxed the lowest few at each charge in the main cell of 108 sites at Γ, and HSE06, which has no dispersion here, relaxed the lowest few of those, and each charge's shape at the next. r²SCAN+rVV10 also tried HSE06's lowest. rev-vdW-DF2 relaxed only r²SCAN+rVV10's lowest, or failing that HSE06's. Each of these three functionals has its own lattice, which is held. Forces were brought under 0.025 eV/Å. The charges from −2 to +2 were tried. The screened hybrid is a single point on HSE06's structure. It is r²SCAN with a share of exact exchange that follows the sheet's calculated screening, from 6% at short range to 100% at long range. Spin–orbit coupling is only in the values that name it, which are single points with any moment along the normal. Each listed charge's lowest state in the main cell was tested by our DFT code's search for lower electronic states. A charged cell is corrected to a lone defect by our own form of the dielectric-slab correction (after Komsa and others, Phys. Rev. X 4, 031044), with r²SCAN+rVV10's static polarisabilities and the far atoms' potentials. The large cell has 243 sites.", "lab_check_and_known_error": "This kind missed its lab check for levels, sites and ionisation energies, and passed it for the type of doping. The levels were measured by tunnelling in Mo and W dichalcogenides on substrates, while these sheets are free, and are themselves uncertain by 0.1 to 0.35 eV. With spin–orbit shifts added, HSE06's one-electron levels missed 21 measured depths by 0.30 eV on average (14% of the gap, against a mark of 10%), mostly by being shallower, and ordered 87% of clearly different pairs rightly. Its charge transition levels missed 12 by 0.29 eV (15%), the screened hybrid's by 0.27 (14%), and both ordered only 55% rightly. HSE06 had the measured type of doping in 24 of 26 cases, and the site, shape or spin in 10 of 14, some of them measured on thicker crystals, and two hosts' ionisation energies missed by 3% on average. Before doubtful measurements were set aside those were 25 of 29, 10 of 15 and, for three hosts, 6%. No formation energy was checked against a measurement. In r²SCAN+rVV10, and mostly in Mo and W dichalcogenides, a cell about twice as large moved formation energies and levels by 0.02 eV on average (under 1% of the mean energy or gap), though a shallow carrier's can move by 0.2. In that functional VASP repeated 49 formation energies to 0.02 eV on average (0.7% of their mean size), and 99 levels to under 0.01 eV (0.3% of the gap). In 59 cases from across this kind, a search with three times the starts found an HSE06 state that was over 0.1 eV lower (4% of a typical gap) at 10 of 195 charges, by up to 0.85 eV, though at none in a Mo or W dichalcogenide.", "definitions": "A defect counts as named while its guests stay near their sites and no other atom leaves its own by most of a bond. Other defects of the same atoms, such as swaps, weren't searched in full. Charge transition levels are thermodynamic, between the lowest shapes and spins found at each charge, and include the weakly screened energy of charging a sheet in vacuum. Of the band gaps, only the screened hybrid's and G₀W₀'s have that energy too, so a level just beyond another method's edge (a negative depth) can be inside a free sheet's gap. The screened hybrid's depths can be a few tenths of an eV too large, as its gap is mostly wider than G₀W₀'s and lacks spin–orbit coupling. A substrate or a dielectric would narrow the gap, and make donors and acceptors shallower. A carrier spreads over the cell if its mean weight on the outer half of the atoms is over 60% of that on all. A charge that is only such a carrier isn't counted, and a method that doesn't hold a charge has no value for its levels. A defect that is positive at mid-gap acts as a donor, and one that is negative as an acceptor, while a neutral one may still be a deep trap. There two charges are given where a level lies within 0.1 eV, and a neutral defect's spread carrier counts as given up. The screening length is 2π times the in-plane polarisability. One-electron levels are Kohn–Sham eigenvalues above that method's valence band, aligned by the far atoms with no charge correction. They're among the ten bands on either side of the last filled one, less those that spread over the cell. Without spin or spin–orbit coupling each holds two electrons. HSE06's solid reservoirs have r²SCAN+rVV10's cells, which are scaled to its own minimum unless they hold layers, chains or molecules. In a limit that is rich in one of the host's elements, the monolayer sets the other's, and no further compound is considered. A method in which the monolayer is unstable against its elements has no such limits. Heights count from the bent sheet, and nearest atoms are in Å from the defect's middle, with z along the normal. Moments are Hirshfeld's. A small v is a vacancy.", "notes": ["Ti_Mo–O_S(0) has opposed moments in HSE06, which favours them, so it may be a broken-symmetry stand-in for the true spin state. Its largest moment is 0.3 μB there, and 0.0 in r²SCAN+rVV10.", "In HSE06 the level to the charge +2 lies well inside the valence band, and isn't listed."], "host_values": {"lattice_constants_Å": {"HSE06": [3.15], "r²SCAN+rVV10": [3.172], "rev-vdW-DF2": [3.17]}, "bonds_in_HSE06_Å": {"Mo–S": [2.39]}, "band_gap_eV": {"HSE06": 2.22, "screened hybrid": 2.75, "r²SCAN+rVV10": 1.77, "rev-vdW-DF2": 1.73, "r²SCAN+rVV10 with spin–orbit coupling": 1.73, "G₀W₀ from r²SCAN, on HSE06's structure": 2.49}, "valence_band_from_the_vacuum_eV": {"HSE06": -6.38, "screened hybrid": -6.66, "r²SCAN+rVV10": -6.16, "rev-vdW-DF2": -6.16, "r²SCAN+rVV10 with spin–orbit coupling": -6.12}, "static_screening_length_in_r²SCAN+rVV10_Å": 42.2, "formation_energy_eV_per_formula_unit": {"HSE06": -2.92, "r²SCAN+rVV10": -2.78, "rev-vdW-DF2": -2.68}}, "formation_energy_when_neutral_eV": {"from hcp Ti, O₂ gas, bcc Mo and α-S": {"HSE06": -1.46, "r²SCAN+rVV10": -2.01, "rev-vdW-DF2": -1.88, "r²SCAN+rVV10 in the large cell": -2.03}, "on the two limits": "They are lower bounds, since a guest's own compounds with the host's elements may form first, which can raise them by several eV.", "Mo-rich, with Ti from hcp Ti and O from O₂ gas": {"HSE06": -2.92, "r²SCAN+rVV10": -3.4, "rev-vdW-DF2": -3.22}, "S-rich, with Ti from hcp Ti and O from O₂ gas": {"HSE06": -4.38, "r²SCAN+rVV10": -4.79, "rev-vdW-DF2": -4.55}}, "energy_to_part_it_into_its_two_neutral_defects_eV": {"HSE06": 0.44, "r²SCAN+rVV10": 0.46, "rev-vdW-DF2": 0.48}, "charge_with_the_Fermi_level_at_mid_gap": {"HSE06": "-1", "screened hybrid": "-1", "r²SCAN+rVV10": "0 or -1", "rev-vdW-DF2": "0 or -1"}, "charges_stable_within_the_gap": {"HSE06": [0, -1, -2], "screened hybrid": [1, 0, -1, -2]}, "charge_transition_levels": [{"transition": "(+1/0)", "from_the_vacuum_eV": {"HSE06": -6.41, "screened hybrid": -6.41, "r²SCAN+rVV10": -6.4, "r²SCAN+rVV10 with spin–orbit coupling": -6.38, "r²SCAN+rVV10 in the large cell": -6.42}, "above_the_valence_band_eV": {"HSE06": -0.04, "screened hybrid": 0.24, "r²SCAN+rVV10": -0.24, "r²SCAN+rVV10 with spin–orbit coupling": -0.25, "r²SCAN+rVV10 in the large cell": -0.26}, "below_the_conduction_band_eV": {"HSE06": 2.26, "screened hybrid": 2.51, "r²SCAN+rVV10": 2.01, "r²SCAN+rVV10 with spin–orbit coupling": 1.98, "r²SCAN+rVV10 in the large cell": 2.03}}, {"transition": "(0/-1)", "from_the_vacuum_eV": {"HSE06": -5.44, "screened hybrid": -5.44, "r²SCAN+rVV10": -5.37, "rev-vdW-DF2": -5.38, "r²SCAN+rVV10 with spin–orbit coupling": -5.37, "r²SCAN+rVV10 in the large cell": -5.36}, "above_the_valence_band_eV": {"HSE06": 0.93, "screened hybrid": 1.22, "r²SCAN+rVV10": 0.79, "rev-vdW-DF2": 0.78, "r²SCAN+rVV10 with spin–orbit coupling": 0.76, "r²SCAN+rVV10 in the large cell": 0.8}, "below_the_conduction_band_eV": {"HSE06": 1.29, "screened hybrid": 1.53, "r²SCAN+rVV10": 0.98, "rev-vdW-DF2": 0.95, "r²SCAN+rVV10 with spin–orbit coupling": 0.97, "r²SCAN+rVV10 in the large cell": 0.97}}, {"transition": "(-1/-2)", "from_the_vacuum_eV": {"HSE06": -4.39, "screened hybrid": -4.39, "r²SCAN+rVV10": -4.35, "rev-vdW-DF2": -4.4, "r²SCAN+rVV10 with spin–orbit coupling": -4.35, "r²SCAN+rVV10 in the large cell": -4.36}, "above_the_valence_band_eV": {"HSE06": 1.98, "screened hybrid": 2.27, "r²SCAN+rVV10": 1.81, "rev-vdW-DF2": 1.76, "r²SCAN+rVV10 with spin–orbit coupling": 1.77, "r²SCAN+rVV10 in the large cell": 1.8}, "below_the_conduction_band_eV": {"HSE06": 0.24, "screened hybrid": 0.48, "r²SCAN+rVV10": -0.04, "rev-vdW-DF2": -0.03, "r²SCAN+rVV10 with spin–orbit coupling": -0.04, "r²SCAN+rVV10 in the large cell": -0.03}}], "agreement_of_the_methods": "HSE06, r²SCAN+rVV10 and rev-vdW-DF2 agree on the sign of the formation energy from the elements, and span 0.55 eV, or 27% of the largest. HSE06, screened hybrid, r²SCAN+rVV10 and rev-vdW-DF2 agree on its charge at mid-gap, though a level lies close to there. From the vacuum, the 3 functionals' (+1/0) levels span 0.01 eV, or 0% of HSE06's gap. From the vacuum, the 4 functionals' (0/-1) levels span 0.07 eV, or 3% of HSE06's gap. From the vacuum, the 4 functionals' (-1/-2) levels span 0.05 eV, or 2% of HSE06's gap.", "states": [{"charge": 1, "method": "HSE06", "net_spin_μB": 1, "structure": "One Ti lies 0.12 Å sideways from a site of Mo, with 1 O at 1.93 Å, 5 S at 2.42 (×4) and 2.46 Å and 6 Mo at 3.05 (×2), 3.19 (×2) and 3.29 (×2) Å. One O lies 0.60 Å inwards from a site of S, with 1 Ti at 1.93 Å and 2 Mo at 2.05 Å. The two sites are 2.39 Å apart. The Ti and the O are 1.93 Å apart.", "largest_moments_μB": ["Mo 0.32", "Mo 0.32", "Mo -0.27", "Mo -0.27", "Mo 0.26", "Mo 0.26", "Ti 0.16"], "Bader_charges_e": ["Ti +1.83", "O -1.13"], "one_electron_levels_in_the_gap_eV": {"HSE06": ["0.76: up, empty, 54% on Mo, 33% on S, 11% on Ti", "2.01: up, empty, 78% on Mo, 21% on S", "0.56: down, empty, 60% on Mo, 27% on S, 11% on Ti", "0.80: down, empty, 50% on Mo, 33% on S, 13% on Ti"], "r²SCAN+rVV10 with spin–orbit coupling": ["0.13: empty", "0.33: empty", "0.38: empty"]}, "charge_correction_eV": 0.73, "nearest_atoms": ["Ti 0.00 -0.85 -0.02", "O 0.00 0.85 0.90", "Mo -1.52 1.79 -0.11", "Mo 1.52 1.79 -0.11", "S 1.59 -1.86 1.50", "S -1.59 -1.86 1.50", "S 1.60 -1.89 -1.53", "S -1.60 -1.89 -1.53", "S 0.00 0.89 -1.76", "S 3.07 0.86 1.49", "S -3.07 0.86 1.49", "S -1.54 3.55 1.49", "S 1.54 3.55 1.49", "Mo 1.61 -3.71 0.00", "Mo -1.61 -3.71 0.00", "Mo -3.19 -0.99 -0.02", "Mo 3.19 -0.99 -0.02"], "next_states_found": [{"higher_by_eV": {"HSE06": 0.11}, "net_spin_μB": 3, "structure": "One Ti lies 0.11 Å sideways from a site of Mo, with 1 O at 1.96 Å, 5 S at 2.42 (×4) and 2.46 Å and 6 Mo at 3.05 (×2), 3.20 (×2) and 3.29 (×2) Å. One O lies 0.58 Å inwards from a site of S, with 1 Ti at 1.96 Å and 2 Mo at 2.05 Å. The two sites are 2.39 Å apart. The Ti and the O are 1.96 Å apart."}]}, {"charge": 0, "method": "HSE06", "net_spin_μB": 0, "structure": "One Ti lies 0.13 Å sideways from a site of Mo, with 1 O at 1.95 Å, 5 S at 2.42 (×2) and 2.44 (×3) Å and 6 Mo at 2.99, 3.03, 3.15, 3.22, 3.27 and 3.30 Å. One O lies 0.59 Å inwards from a site of S, with 1 Ti at 1.95 Å and 2 Mo at 2.02 and 2.04 Å. The two sites are 2.39 Å apart. The Ti and the O are 1.94 Å apart.", "largest_moments_μB": ["Mo -0.29", "Mo 0.26", "Mo 0.23", "Mo -0.19", "Mo -0.09", "Mo 0.05"], "Bader_charges_e": ["Ti +1.81", "O -1.13"], "one_electron_levels_in_the_gap_eV": {"HSE06": ["0.10: up, filled, 65% on Mo, 27% on S, 6% on Ti", "0.91: up, empty, 52% on Mo, 34% on S, 11% on Ti", "0.12: down, filled, 64% on Mo, 28% on S, 7% on Ti", "0.82: down, empty, 51% on Mo, 32% on S, 12% on Ti"], "r²SCAN+rVV10 with spin–orbit coupling": ["0.41 (×2): empty"]}, "nearest_atoms": ["Ti -0.02 -0.85 -0.04", "O 0.02 0.85 0.90", "Mo 1.52 1.76 -0.11", "Mo -1.52 1.74 -0.11", "S 1.59 -1.86 1.49", "S -1.58 -1.86 1.49", "S 1.61 -1.89 -1.53", "S -1.59 -1.90 -1.55", "S 0.00 0.88 -1.76", "S 3.07 0.85 1.49", "S -3.07 0.86 1.50", "S -1.54 3.52 1.48", "S 1.55 3.54 1.48", "Mo -3.17 -0.96 -0.04", "Mo 1.62 -3.71 0.00", "Mo -1.61 -3.71 -0.01", "Mo 3.20 -0.99 -0.03"], "next_states_found": [{"higher_by_eV": {"HSE06": 0.1}, "net_spin_μB": 2, "structure": "One Ti lies 0.13 Å sideways from a site of Mo, with 1 O at 1.96 Å, 5 S at 2.41 (×2) and 2.44 (×3) Å and 6 Mo at 2.99, 3.05, 3.12, 3.23, 3.27 and 3.31 Å. One O lies 0.57 Å inwards from a site of S, with 1 Ti at 1.96 Å and 2 Mo at 2.03 and 2.06 Å. The two sites are 2.39 Å apart. The Ti and the O are 1.95 Å apart."}]}, {"charge": -1, "method": "HSE06", "net_spin_μB": 1, "structure": "One Ti lies 0.14 Å sideways from a site of Mo, with 1 O at 1.95 Å, 5 S at 2.43 Å and 6 Mo at 2.99 (×2), 3.17 (×2) and 3.29 (×2) Å. One O lies 0.57 Å inwards from a site of S, with 1 Ti at 1.95 Å and 2 Mo at 2.04 Å. The two sites are 2.39 Å apart. The Ti and the O are 1.96 Å apart.", "largest_moments_μB": ["Mo 0.28", "Mo 0.28", "Ti 0.10", "Mo 0.07", "Mo 0.07"], "Bader_charges_e": ["Ti +1.79", "O -1.13"], "one_electron_levels_in_the_gap_eV": {"HSE06": ["0.17: up, filled, 66% on Mo, 27% on S, 6% on Ti", "0.40: up, filled, 50% on Mo, 35% on S, 12% on Ti", "0.24: down, filled, 63% on Mo, 27% on S, 9% on Ti", "0.28: down, filled, 60% on Mo, 29% on S, 9% on Ti", "1.16: down, empty, 53% on Mo, 34% on S, 10% on Ti"], "r²SCAN+rVV10 with spin–orbit coupling": ["0.04: filled", "0.16 (×2): filled", "0.25: filled", "0.40: filled", "0.71: empty"]}, "charge_correction_eV": 0.78, "nearest_atoms": ["Ti 0.00 -0.85 -0.06", "O 0.00 0.85 0.92", "Mo -1.52 1.73 -0.11", "Mo 1.52 1.73 -0.11", "S 1.57 -1.86 1.49", "S -1.57 -1.86 1.49", "S -1.59 -1.90 -1.56", "S 1.59 -1.90 -1.56", "S 0.00 0.86 -1.77", "S 3.07 0.85 1.49", "S -3.07 0.85 1.49", "S -1.54 3.51 1.49", "S 1.54 3.51 1.49", "Mo 3.16 -0.97 -0.04", "Mo -3.16 -0.97 -0.04", "Mo 1.61 -3.71 -0.01", "Mo -1.61 -3.71 -0.01"]}, {"charge": -2, "method": "HSE06", "net_spin_μB": 0, "structure": "One Ti lies 0.10 Å sideways from a site of Mo, with 1 O at 2.00 Å, 5 S at 2.41 (×4) and 2.42 Å and 6 Mo at 3.01 (×2), 3.16 (×2) and 3.24 (×2) Å. One O lies 0.56 Å inwards from a site of S, with 1 Ti at 2.00 Å and 2 Mo at 2.03 Å. The two sites are 2.39 Å apart. The Ti and the O are 1.99 Å apart.", "Bader_charges_e": ["Ti +1.78", "O -1.13"], "one_electron_levels_in_the_gap_eV": {"HSE06": ["0.34 (×2): filled, 61% on Mo, 30% on S, 8% on Ti", "0.70: filled, 50% on Mo, 34% on S, 11% on Ti"], "r²SCAN+rVV10 with spin–orbit coupling": ["0.26 (×2): filled", "0.35 (×2): filled", "0.69 (×2): filled"]}, "charge_correction_eV": 3.1, "nearest_atoms": ["Ti 0.00 -0.86 -0.08", "O 0.00 0.86 0.93", "Mo -1.51 1.74 -0.11", "Mo 1.51 1.74 -0.11", "S 1.54 -1.82 1.50", "S -1.54 -1.82 1.50", "S 1.57 -1.88 -1.59", "S -1.57 -1.88 -1.59", "S 0.00 0.87 -1.77", "S -3.07 0.86 1.49", "S 3.07 0.86 1.48", "S -1.54 3.53 1.49", "S 1.54 3.53 1.49", "Mo 1.58 -3.70 -0.02", "Mo -1.58 -3.70 -0.02", "Mo -3.16 -0.95 -0.05", "Mo 3.16 -0.95 -0.05"]}], "run_times": ["r²SCAN+rVV10 single point in our DFT code (48 atoms): 16 s on 4 vCPUs (AMD EPYC).", "r²SCAN+rVV10 rough relaxations of the search, up to eight in turn, in our DFT code, 16 runs (48 atoms): 48 to 1,674 s each on 4 vCPUs (AMD EPYC, Intel Xeon).", "relaxations with a learned potential, and not DFT (48 atoms): 8 s on one shared H100.", "relaxations with the learned potential PET-MAD, and not DFT (48 atoms): 84 s on 16 vCPUs (AMD EPYC).", "r²SCAN+rVV10 single point in our DFT code, 6 runs (108 atoms): 28 to 246 s each on 16 vCPUs (AMD EPYC, Intel Xeon).", "r²SCAN+rVV10 relaxation in our DFT code, 8 runs (108 atoms): 53 to 230 s each on 16 vCPUs (AMD EPYC, Intel Xeon).", "HSE06 single point in our DFT code (108 atoms): 13 s on one H200.", "HSE06 relaxation in our DFT code, 10 runs (108 atoms): 12 to 35 s each on one H100.", "HSE06 search for a lower electronic state in our DFT code, 5 runs (108 atoms): 41 to 220 s each on one H100.", "screened hybrid single point in our DFT code (108 atoms): 24 s on one H200.", "screened hybrid single point with a search for a lower electronic state in our DFT code, 5 runs (108 atoms): 41 to 134 s each on one H100.", "rev-vdW-DF2 single point in our DFT code (108 atoms): 30 s on 16 vCPUs (AMD EPYC).", "rev-vdW-DF2 relaxation with a search for a lower electronic state in our DFT code, 5 runs (108 atoms): 90 to 493 s each on 16 vCPUs (AMD EPYC, Intel Xeon).", "r²SCAN+rVV10 search for a lower electronic state in our DFT code, 4 runs (108 atoms): 338 to 943 s each on 16 vCPUs (AMD EPYC, Intel Xeon).", "r²SCAN+rVV10 spin–orbit single point in our DFT code (108 atoms): 11 s on one H200.", "r²SCAN+rVV10 spin–orbit single point with a search for a lower electronic state in our DFT code, 4 runs (108 atoms): 18 to 56 s each on one H100.", "r²SCAN+rVV10 single point in our DFT code (243 atoms): 13 s on one H100.", "r²SCAN+rVV10 relaxation in our DFT code, 4 runs (243 atoms): 20 to 38 s each on one H100."]}